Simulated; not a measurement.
{"pair": "Li–O", "atomic_numbers": [3, 8], "series": ["Short-range repulsion between Li and another atom", "Short-range repulsion between O and another atom"], "about": "The energy of two neutral atoms as they're pushed together, over that of the separate atoms in the same method. It sets how an ion scatters and slows in plasma etching, sputtering and implantation. Each value is that of the lowest electronic state found with the nuclei at rest. A real collision can be too fast to stay in that state, and can eject electrons, and in a solid the neighbours change the last few eV.", "method": "All-electron calculations in PySCF, spin-unrestricted, with scalar relativity (spin-free X2C), Gaussian nuclei, density fitting and no spin–orbit coupling. The basis is Dyall's uncontracted all-electron triple-zeta one, to which we added even-tempered diffuse functions, and d and f functions in its gaps. It has no counterpoise correction. Of the functionals, r²SCAN is the main one, and only ωB97M-V has a term for dispersion.", "search": "At each distance r²SCAN searched the spins and the numbers of filled σ, π, δ and φ orbitals, in the like double-zeta basis, with real orbitals and the symmetry C2v. It moved one electron at a time, tried the neighbouring distances' configurations and orbitals, and tried opposite spins on the two atoms. The other methods ranked up to twelve of its configurations within 2 eV of its lowest, in that basis. Its own lowest few and each of theirs were then run in the triple-zeta basis, where each method gives its lowest. They all start from r²SCAN's orbitals, so they can miss a state that it puts higher or lacks, as where Hartree–Fock would part the two spins further, or slide into another of the same symmetry. No solution's stability was tested, so one may be a saddle point, and too high. For each free atom, up to eight within 2 eV were run in every method. A d-block atom was also run from every high-spin filling of its s and d orbitals, and of their hybrids. Under about 100 eV, Hartree–Fock then made a like search of its own for the pair, and gives the lower of its two results. MP2 and CCSD(T) weren't run on that search's states.", "correlated_methods": "CCSD(T) is unrestricted MP2 in the triple-zeta basis, plus the difference between CCSD(T) and MP2 in the double-zeta one, without its highest empty orbitals. For the pair it's the lowest over the configurations that are lowest in r²SCAN, ωB97M-V or MP2. A run with an amplitude over 0.6 has broken down, and isn't counted, for the pair or for an atom. CCSD(T) also needs the same Hartree–Fock determinant in both bases. So under 100 eV it isn't given where a jump in the difference between their MP2 correlation energies suggests otherwise, as at about 0.2% of points. MP2 and CCSD(T) correlate all 11 electrons.", "formulas": "ZBL, Kr–C and Molière aren't calculations of this pair. They're the general screened Coulomb formulas that simulators of sputtering and implantation use, with the last two on Firsov's screening length, as in SDTrimSP's manual (Mutzke et al., report IPP 2019-02).", "numerical_checks": "A sample of 89 pairs was searched again, about twice as widely. Atoms with open d shells are the hardest to search, and there is one such atom in 39 of those pairs, and two in 14. Of the sample's 1845 distances, the second search was over 0.05 eV lower at 5 (at worst by 0.08 eV, for Mg–La at 2.2 Å, or 4% of its energy of 2.11 eV), and the first at 4 (at worst by 0.12 eV, for Br–Zr at 2 Å, or 7.1% of its energy of -1.67 eV). At 24 test geometries of 12 pairs, a much finer grid, exact integrals on the same density, and dropping fewer nearly dependent functions each moved r²SCAN's repulsion by at most 0.004 eV, and at most 0.7%.", "lab_check": "This sort of pair hasn't been checked against measurements, which we have only for pairs of noble gases. Pairs of noble gases missed our check against 26 curves of 14 pairs, which were fitted to the scattering of fast beams between 1954 and 1974, and mostly come from one review (Leonas, Sov. Phys. Usp. 15, 266 (1973)). At the middles of those curves, from 0.4 to 78 eV, r²SCAN's closest approach is off by a mean 5.4% (the mark was 5%, the signed mean is +3.7% and the worst 13%), CCSD(T)'s by 5.4% and the ZBL formula's by 9.7%. In its changes between pairs, of a mean 0.61 Å, r²SCAN is off by 21% (the mark was a third), with the right sign in 219 of the 222 over 0.1 Å.", "free_atoms_in_r²SCAN": {"Li": {"spin": 1, "highest_filled_level_eV": -3.26}, "O": {"spin": 2, "highest_filled_level_eV": -7.9}}, "energies_eV": [{"distance_Å": 0.05, "r²SCAN": 5099.0, "LDA": 5099.7, "PBE0": 5099.5, "ωB97M-V": 5099.2, "Hartree–Fock": 5101.9, "MP2": 5099.1, "CCSD(T)": 5099.6, "ZBL": 4991.6, "Kr–C": 5252.6, "Molière": 5007.1}, {"distance_Å": 0.07, "r²SCAN": 3283.9, "LDA": 3283.4, "PBE0": 3284.5, "ωB97M-V": 3284.5, "Hartree–Fock": 3287.3, "MP2": 3284.3, "CCSD(T)": 3284.8, "ZBL": 3186.7, "Kr–C": 3394.2, "Molière": 3227.9}, {"distance_Å": 0.1, "r²SCAN": 1995.5, "LDA": 1994.0, "PBE0": 1996.3, "ωB97M-V": 1996.7, "Hartree–Fock": 1999.4, "MP2": 1996.5, "CCSD(T)": 1997.0, "ZBL": 1910.3, "Kr–C": 2063.1, "Molière": 1964.2}, {"distance_Å": 0.125, "r²SCAN": 1426.5, "LDA": 1424.6, "PBE0": 1427.3, "ωB97M-V": 1427.9, "Hartree–Fock": 1430.5, "MP2": 1427.7, "CCSD(T)": 1428.1, "ZBL": 1355.9, "Kr–C": 1478.4, "Molière": 1410.3}, {"distance_Å": 0.15, "r²SCAN": 1062.0, "LDA": 1060.0, "PBE0": 1062.7, "ωB97M-V": 1063.3, "Hartree–Fock": 1065.8, "MP2": 1063.1, "CCSD(T)": 1063.5, "ZBL": 1009.0, "Kr–C": 1110.2, "Molière": 1060.9}, {"distance_Å": 0.2, "r²SCAN": 630.9, "LDA": 628.9, "PBE0": 631.3, "ωB97M-V": 631.8, "Hartree–Fock": 633.9, "MP2": 631.5, "CCSD(T)": 631.9, "ZBL": 612.2, "Kr–C": 686.7, "Molière": 657.7}, {"distance_Å": 0.25, "r²SCAN": 396.6, "LDA": 394.7, "PBE0": 396.9, "ωB97M-V": 397.1, "Hartree–Fock": 399.0, "MP2": 396.9, "CCSD(T)": 397.2, "ZBL": 401.8, "Kr–C": 460.6, "Molière": 442.2}, {"distance_Å": 0.3, "r²SCAN": 259.5, "LDA": 257.7, "PBE0": 259.7, "ωB97M-V": 259.9, "Hartree–Fock": 261.6, "MP2": 259.6, "CCSD(T)": 259.9, "ZBL": 277.6, "Kr–C": 325.9, "Molière": 314.3}, {"distance_Å": 0.35, "r²SCAN": 175.7, "LDA": 173.8, "PBE0": 175.8, "ωB97M-V": 175.9, "Hartree–Fock": 177.5, "MP2": 175.7, "CCSD(T)": 175.9, "ZBL": 199.0, "Kr–C": 239.4, "Molière": 232.7}, {"distance_Å": 0.4, "r²SCAN": 122.8, "LDA": 120.9, "PBE0": 122.8, "ωB97M-V": 123.0, "Hartree–Fock": 124.6, "MP2": 122.8, "CCSD(T)": 123.0, "ZBL": 146.8, "Kr–C": 180.9, "Molière": 177.9}, {"distance_Å": 0.45, "r²SCAN": 88.65, "LDA": 86.65, "PBE0": 88.58, "ωB97M-V": 88.74, "Hartree–Fock": 90.35, "MP2": 88.58, "CCSD(T)": 88.79, "ZBL": 110.7, "Kr–C": 139.7, "Molière": 139.4}, {"distance_Å": 0.5, "r²SCAN": 66.07, "LDA": 64.04, "PBE0": 65.96, "ωB97M-V": 66.12, "Hartree–Fock": 67.78, "MP2": 66.03, "CCSD(T)": 66.22, "ZBL": 85.14, "Kr–C": 109.7, "Molière": 111.5}, {"distance_Å": 0.6, "r²SCAN": 40.2, "LDA": 38.18, "PBE0": 40.06, "ωB97M-V": 40.17, "Hartree–Fock": 42.02, "MP2": 40.28, "CCSD(T)": 40.4, "ZBL": 52.67, "Kr–C": 70.52, "Molière": 74.71}, {"distance_Å": 0.7, "r²SCAN": 26.36, "LDA": 24.42, "PBE0": 26.36, "ωB97M-V": 26.38, "Hartree–Fock": 28.73, "MP2": 26.93, "CCSD(T)": 26.9, "ZBL": 34.18, "Kr–C": 47.23, "Molière": 52.33}, {"distance_Å": 0.8, "r²SCAN": 16.43, "LDA": 14.75, "PBE0": 16.5, "ωB97M-V": 16.51, "Hartree–Fock": 19.3, "MP2": 16.88, "CCSD(T)": 16.99, "ZBL": 23.01, "Kr–C": 32.67, "Molière": 37.81}, {"distance_Å": 0.9, "r²SCAN": 8.958, "LDA": 7.611, "PBE0": 8.998, "ωB97M-V": 8.961, "Hartree–Fock": 11.28, "MP2": 9.167, "CCSD(T)": 9.259, "ZBL": 15.94, "Kr–C": 23.18, "Molière": 27.92}, {"distance_Å": 1.0, "r²SCAN": 3.904, "LDA": 2.779, "PBE0": 3.965, "ωB97M-V": 3.883, "Hartree–Fock": 5.993, "MP2": 4.022, "CCSD(T)": 4.103, "ZBL": 11.3, "Kr–C": 16.81, "Molière": 20.96}, {"distance_Å": 1.1, "r²SCAN": 0.68, "LDA": -0.296, "PBE0": 0.769, "ωB97M-V": 0.652, "Hartree–Fock": 2.658, "MP2": 0.761, "CCSD(T)": 0.836, "ZBL": 8.165, "Kr–C": 12.41, "Molière": 15.92}, {"distance_Å": 1.2, "r²SCAN": -1.293, "LDA": -2.165, "PBE0": -1.177, "ωB97M-V": -1.324, "Hartree–Fock": 0.636, "MP2": -1.227, "CCSD(T)": -1.152, "ZBL": 5.992, "Kr–C": 9.299, "Molière": 12.22}, {"distance_Å": 1.3, "r²SCAN": -2.442, "LDA": -3.238, "PBE0": -2.302, "ωB97M-V": -2.476, "Hartree–Fock": -0.529, "MP2": -2.381, "CCSD(T)": -2.305, "ZBL": 4.456, "Kr–C": 7.062, "Molière": 9.445}], "closest_approach": {"about": "The turning point of a head-on collision with that energy in the centre-of-mass frame, by interpolating each method's energies.", "values": [{"energy_eV": 1, "distance_Å": {"r²SCAN": 1.088, "LDA": 1.052, "PBE0": 1.091, "ωB97M-V": 1.087, "Hartree–Fock": 1.178, "MP2": 1.091, "CCSD(T)": 1.094, "ZBL": 1.867, "Kr–C": 2.123, "Molière": 2.26}, "formulas'_errors_in_%_of_r²SCAN's_distance": {"ZBL": 71.7, "Kr–C": 95.2, "Molière": 107.8}, "of_the_methods_but_Hartree–Fock": {"spread_in_%_of_r²SCAN's_distance": 3.8, "against_ZBL": "all stop the atoms closer together"}}, {"energy_eV": 3, "distance_Å": {"r²SCAN": 1.024, "LDA": 0.994, "PBE0": 1.026, "ωB97M-V": 1.023, "Hartree–Fock": 1.087, "MP2": 1.027, "CCSD(T)": 1.029, "ZBL": 1.44, "Kr–C": 1.638, "Molière": 1.774}, "formulas'_errors_in_%_of_r²SCAN's_distance": {"ZBL": 40.7, "Kr–C": 60.0, "Molière": 73.3}, "of_the_methods_but_Hartree–Fock": {"spread_in_%_of_r²SCAN's_distance": 3.4, "against_ZBL": "all stop the atoms closer together"}}, {"energy_eV": 10, "distance_Å": {"r²SCAN": 0.884, "LDA": 0.862, "PBE0": 0.884, "ωB97M-V": 0.884, "Hartree–Fock": 0.921, "MP2": 0.887, "CCSD(T)": 0.889, "ZBL": 1.037, "Kr–C": 1.174, "Molière": 1.278}, "formulas'_errors_in_%_of_r²SCAN's_distance": {"ZBL": 17.4, "Kr–C": 32.9, "Molière": 44.6}, "of_the_methods_but_Hartree–Fock": {"spread_in_%_of_r²SCAN's_distance": 3.0, "against_ZBL": "all stop the atoms closer together"}}, {"energy_eV": 30, "distance_Å": {"r²SCAN": 0.67, "LDA": 0.654, "PBE0": 0.669, "ωB97M-V": 0.67, "Hartree–Fock": 0.689, "MP2": 0.674, "CCSD(T)": 0.674, "ZBL": 0.732, "Kr–C": 0.824, "Molière": 0.876}, "formulas'_errors_in_%_of_r²SCAN's_distance": {"ZBL": 9.3, "Kr–C": 23.1, "Molière": 30.8}, "of_the_methods_but_Hartree–Fock": {"spread_in_%_of_r²SCAN's_distance": 3.0, "against_ZBL": "all stop the atoms closer together"}}, {"energy_eV": 100, "distance_Å": {"r²SCAN": 0.4309, "LDA": 0.4279, "PBE0": 0.4309, "ωB97M-V": 0.4311, "Hartree–Fock": 0.4336, "MP2": 0.4308, "CCSD(T)": 0.4312, "ZBL": 0.469, "Kr–C": 0.52, "Molière": 0.526}, "formulas'_errors_in_%_of_r²SCAN's_distance": {"ZBL": 8.8, "Kr–C": 20.7, "Molière": 22.0}, "of_the_methods_but_Hartree–Fock": {"spread_in_%_of_r²SCAN's_distance": 0.8, "against_ZBL": "all stop the atoms closer together"}}, {"energy_eV": 300, "distance_Å": {"r²SCAN": 0.2824, "LDA": 0.2817, "PBE0": 0.2825, "ωB97M-V": 0.2826, "Hartree–Fock": 0.2833, "MP2": 0.2825, "CCSD(T)": 0.2826, "ZBL": 0.289, "Kr–C": 0.3129, "Molière": 0.3074}, "formulas'_errors_in_%_of_r²SCAN's_distance": {"ZBL": 2.4, "Kr–C": 10.8, "Molière": 8.8}, "of_the_methods_but_Hartree–Fock": {"spread_in_%_of_r²SCAN's_distance": 0.3, "against_ZBL": "all stop the atoms closer together"}}, {"energy_eV": 1000, "distance_Å": {"r²SCAN": 0.1554, "LDA": 0.1552, "PBE0": 0.1554, "ωB97M-V": 0.1555, "Hartree–Fock": 0.1557, "MP2": 0.1555, "CCSD(T)": 0.1555, "ZBL": 0.1508, "Kr–C": 0.16, "Molière": 0.1556}, "formulas'_errors_in_%_of_r²SCAN's_distance": {"ZBL": -2.9, "Kr–C": 3.0, "Molière": 0.2}, "of_the_methods_but_Hartree–Fock": {"spread_in_%_of_r²SCAN's_distance": 0.2, "against_ZBL": "all stop the atoms farther apart"}}, {"energy_eV": 3000, "distance_Å": {"r²SCAN": 0.0748, "LDA": 0.0748, "PBE0": 0.0748, "ωB97M-V": 0.0748, "Hartree–Fock": 0.0749, "MP2": 0.0748, "CCSD(T)": 0.0748, "ZBL": 0.0731, "Kr–C": 0.0767, "Molière": 0.0739}, "formulas'_errors_in_%_of_r²SCAN's_distance": {"ZBL": -2.3, "Kr–C": 2.5, "Molière": -1.2}, "of_the_methods_but_Hartree–Fock": {"spread_in_%_of_r²SCAN's_distance": 0.0, "against_ZBL": "all stop the atoms farther apart"}}]}, "momentum_transfer_cross_section": {"about": "The classical scattering integral of 1 − cos θ over the impact area, at that energy in the centre-of-mass frame, by our own quadrature. A calculated curve counts only where it's positive, so the pair's attraction is left out. The nuclear stopping is the energy that the moving atom loses to one at rest, integrated over the impact area, and so is that area times half its loss in a head-on collision. It's for the elements' mean masses, and leaves out electronic stopping.", "values": [{"energy_eV": 100, "area_Å²": {"r²SCAN": 0.804, "LDA": 0.783, "PBE0": 0.803, "ωB97M-V": 0.804, "Hartree–Fock": 0.824, "MP2": 0.806, "CCSD(T)": 0.807, "ZBL": 0.947, "Kr–C": 1.18, "Molière": 1.27}, "formulas'_errors_in_%_of_r²SCAN's_area": {"ZBL": 17.9, "Kr–C": 47.3, "Molière": 58.2}, "nuclear_stopping": {"Li on O": {"energy_in_the_laboratory_eV": 143, "eV_Å²": {"r²SCAN": 48.6, "ZBL": 57.3}}, "O on Li": {"energy_in_the_laboratory_eV": 331, "eV_Å²": {"r²SCAN": 112.0, "ZBL": 132.0}}}}, {"energy_eV": 300, "area_Å²": {"r²SCAN": 0.352, "LDA": 0.348, "PBE0": 0.352, "ωB97M-V": 0.352, "Hartree–Fock": 0.354, "MP2": 0.352, "CCSD(T)": 0.352, "ZBL": 0.39, "Kr–C": 0.469, "Molière": 0.467}, "formulas'_errors_in_%_of_r²SCAN's_area": {"ZBL": 10.8, "Kr–C": 33.4, "Molière": 32.8}, "nuclear_stopping": {"Li on O": {"energy_in_the_laboratory_eV": 430, "eV_Å²": {"r²SCAN": 63.8, "ZBL": 70.7}}, "O on Li": {"energy_in_the_laboratory_eV": 992, "eV_Å²": {"r²SCAN": 147.0, "ZBL": 163.0}}}}, {"energy_eV": 1000, "area_Å²": {"r²SCAN": 0.123, "LDA": 0.122, "PBE0": 0.123, "ωB97M-V": 0.123, "Hartree–Fock": 0.123, "MP2": 0.123, "CCSD(T)": 0.123, "ZBL": 0.121, "Kr–C": 0.14, "Molière": 0.134}, "formulas'_errors_in_%_of_r²SCAN's_area": {"ZBL": -1.1, "Kr–C": 13.8, "Molière": 9.0}, "nuclear_stopping": {"Li on O": {"energy_in_the_laboratory_eV": 1434, "eV_Å²": {"r²SCAN": 74.2, "ZBL": 73.4}}, "O on Li": {"energy_in_the_laboratory_eV": 3305, "eV_Å²": {"r²SCAN": 171.0, "ZBL": 169.0}}}}, {"energy_eV": 3000, "area_Å²": {"r²SCAN": 0.0354, "LDA": 0.0353, "PBE0": 0.0354, "ωB97M-V": 0.0354, "Hartree–Fock": 0.0355, "MP2": 0.0354, "CCSD(T)": 0.0354, "ZBL": 0.0337, "Kr–C": 0.0378, "Molière": 0.0356}, "formulas'_errors_in_%_of_r²SCAN's_area": {"ZBL": -4.9, "Kr–C": 6.7, "Molière": 0.4}, "nuclear_stopping": {"Li on O": {"energy_in_the_laboratory_eV": 4301, "eV_Å²": {"r²SCAN": 64.3, "ZBL": 61.1}}, "O on Li": {"energy_in_the_laboratory_eV": 9916, "eV_Å²": {"r²SCAN": 148.0, "ZBL": 141.0}}}}]}, "electronic_states": {"about": "In r²SCAN. The screening is the energy as a share of the bare nuclei's repulsion. The spin is the excess of electrons with one spin over those with the other, or 2S. Where S² is well over S(S + 1), the determinant mixes several spin states, and its spin needn't be the true ground state's. Other methods' spins are given where their lowest configuration's differs. A dipole is positive if the second atom's end is. The next configuration's energy is over the lowest's, and is given only where one that was run lies within 1 eV. It has to differ in its numbers of σ, π, δ or φ electrons, or of doubly filled orbitals.", "values": [{"distance_Å": 0.05, "screening": 0.738, "electrons": "7 σ, 4 π", "spin": 1, "S²": 0.75, "highest_filled_level_eV": -2.94, "dipole_D": 0.34, "starts_tried": 5}, {"distance_Å": 0.07, "screening": 0.665, "electrons": "7 σ, 4 π", "spin": 1, "S²": 0.75, "highest_filled_level_eV": -2.87, "dipole_D": 0.83, "starts_tried": 6}, {"distance_Å": 0.1, "screening": 0.577, "electrons": "7 σ, 4 π", "spin": 1, "S²": 0.75, "highest_filled_level_eV": -2.77, "dipole_D": 2.07, "starts_tried": 6}, {"distance_Å": 0.125, "screening": 0.516, "electrons": "7 σ, 4 π", "spin": 1, "S²": 0.75, "highest_filled_level_eV": -2.67, "dipole_D": 3.3, "starts_tried": 6}, {"distance_Å": 0.15, "screening": 0.461, "electrons": "7 σ, 4 π", "spin": 1, "S²": 0.75, "highest_filled_level_eV": -2.61, "dipole_D": 4.1, "starts_tried": 6}, {"distance_Å": 0.2, "screening": 0.365, "electrons": "7 σ, 4 π", "spin": 1, "S²": 0.75, "highest_filled_level_eV": -2.69, "dipole_D": 4.22, "starts_tried": 6}, {"distance_Å": 0.25, "screening": 0.287, "electrons": "7 σ, 4 π", "spin": 1, "S²": 0.75, "highest_filled_level_eV": -2.9, "dipole_D": 3.79, "starts_tried": 6}, {"distance_Å": 0.3, "screening": 0.225, "electrons": "7 σ, 4 π", "spin": 1, "S²": 0.75, "highest_filled_level_eV": -3.12, "dipole_D": 3.38, "starts_tried": 6}, {"distance_Å": 0.35, "screening": 0.178, "electrons": "7 σ, 4 π", "spin": 1, "S²": 0.75, "highest_filled_level_eV": -3.32, "dipole_D": 3.07, "starts_tried": 6}, {"distance_Å": 0.4, "screening": 0.142, "electrons": "7 σ, 4 π", "spin": 1, "S²": 0.75, "highest_filled_level_eV": -3.48, "dipole_D": 2.85, "starts_tried": 6}, {"distance_Å": 0.45, "screening": 0.115, "electrons": "7 σ, 4 π", "spin": 1, "S²": 0.75, "highest_filled_level_eV": -3.59, "dipole_D": 2.7, "starts_tried": 6}, {"distance_Å": 0.5, "screening": 0.0956, "electrons": "7 σ, 4 π", "spin": 1, "S²": 0.75, "highest_filled_level_eV": -3.66, "dipole_D": 2.61, "starts_tried": 6}, {"distance_Å": 0.6, "screening": 0.0698, "electrons": "7 σ, 4 π", "spin": 1, "S²": 0.75, "highest_filled_level_eV": -3.68, "dipole_D": 2.5, "starts_tried": 6}, {"distance_Å": 0.7, "screening": 0.0534, "electrons": "7 σ, 4 π", "spin": 1, "S²": 0.75, "highest_filled_level_eV": -3.72, "dipole_D": 1.32, "starts_tried": 6}, {"distance_Å": 0.8, "screening": 0.038, "electrons": "7 σ, 4 π", "spin": 1, "S²": 0.75, "highest_filled_level_eV": -4.37, "dipole_D": -1.56, "starts_tried": 5}, {"distance_Å": 0.9, "screening": 0.0233, "electrons": "7 σ, 4 π", "spin": 1, "S²": 0.75, "highest_filled_level_eV": -5.77, "dipole_D": -2.88, "starts_tried": 5}, {"distance_Å": 1.0, "screening": 0.0113, "electrons": "7 σ, 4 π", "spin": 1, "S²": 0.75, "highest_filled_level_eV": -7.05, "dipole_D": -3.34, "starts_tried": 5}, {"distance_Å": 1.1, "screening": 0.00216, "electrons": "7 σ, 4 π", "spin": 1, "S²": 0.76, "highest_filled_level_eV": -6.58, "dipole_D": -3.7, "starts_tried": 6}, {"distance_Å": 1.2, "screening": -0.00449, "electrons": "7 σ, 4 π", "spin": 1, "S²": 0.76, "highest_filled_level_eV": -6.17, "dipole_D": -4.09, "starts_tried": 6}, {"distance_Å": 1.3, "screening": -0.00919, "electrons": "7 σ, 4 π", "spin": 1, "S²": 0.76, "highest_filled_level_eV": -5.82, "dipole_D": -4.5, "next_configuration_eV": 0.56, "starts_tried": 6}]}, "convergence_with_the_basis": [{"distance_Å": 0.07, "r²SCAN_eV": {"double_zeta": 3285.2, "triple_zeta": 3283.9, "quadruple_zeta": 3283.7}, "triple_over_quadruple_in_%": 0.0}, {"distance_Å": 0.3, "r²SCAN_eV": {"double_zeta": 260.6, "triple_zeta": 259.5, "quadruple_zeta": 259.4}, "triple_over_quadruple_in_%": 0.0}, {"distance_Å": 0.7, "r²SCAN_eV": {"double_zeta": 26.76, "triple_zeta": 26.36, "quadruple_zeta": 26.34}, "triple_over_quadruple_in_%": 0.1}, {"distance_Å": 1.0, "r²SCAN_eV": {"double_zeta": 4.02, "triple_zeta": 3.904, "quadruple_zeta": 3.899}, "triple_over_quadruple_in_%": 0.1}], "against_VASP": {"about": "How close VASP's PAW files can come. These are other runs than those above: r²SCAN without spin and with Fermi smearing of 0.3 eV, for the pair and its atoms, so that both codes treat spin and occupations alike. The values are free energies. VASP had its PBE-made files, a cubic box of 11 Å and the stated cutoff. Its error is against PySCF with all electrons, and includes those of its frozen cores, its overlapping spheres, its cutoff and its box, and that of PySCF's basis. The box's reached 3.5% in tests with Cs, at 3 eV. VASP's error is given as a percentage only where the all-electron repulsion is over 3 eV. A null is a run that didn't converge or finish, as VASP's may not where its spheres overlap far.", "values": [{"distance_Å": 0.35, "all_electrons_eV": 174.2, "VASP_eV": {"Li and O at 400 eV": 116.3, "Li_sv and O at 500 eV": 121.9, "Li_AE_GW and O_h_GW at 900 eV": 218.2}, "error_in_%": {"Li and O at 400 eV": -33.2, "Li_sv and O at 500 eV": -30.0, "Li_AE_GW and O_h_GW at 900 eV": 25.3}}, {"distance_Å": 0.4, "all_electrons_eV": 121.3, "VASP_eV": {"Li and O at 400 eV": 89.38, "Li_sv and O at 500 eV": 44.09, "Li_AE_GW and O_h_GW at 900 eV": 151.8}, "error_in_%": {"Li and O at 400 eV": -26.3, "Li_sv and O at 500 eV": -63.7, "Li_AE_GW and O_h_GW at 900 eV": 25.1}}, {"distance_Å": 0.45, "all_electrons_eV": 87.18, "VASP_eV": {"Li and O at 400 eV": 69.72, "Li_sv and O at 500 eV": -8.557, "Li_AE_GW and O_h_GW at 900 eV": 106.7}, "error_in_%": {"Li and O at 400 eV": -20.0, "Li_sv and O at 500 eV": -109.8, "Li_AE_GW and O_h_GW at 900 eV": 22.4}}, {"distance_Å": 0.5, "all_electrons_eV": 64.61, "VASP_eV": {"Li and O at 400 eV": 55.18, "Li_sv and O at 500 eV": -40.05, "Li_AE_GW and O_h_GW at 900 eV": 75.96}, "error_in_%": {"Li and O at 400 eV": -14.6, "Li_sv and O at 500 eV": -162.0, "Li_AE_GW and O_h_GW at 900 eV": 17.6}}, {"distance_Å": 0.6, "all_electrons_eV": 38.73, "VASP_eV": {"Li and O at 400 eV": 35.32, "Li_sv and O at 500 eV": -53.01, "Li_AE_GW and O_h_GW at 900 eV": 41.33}, "error_in_%": {"Li and O at 400 eV": -8.8, "Li_sv and O at 500 eV": -236.9, "Li_AE_GW and O_h_GW at 900 eV": 6.7}}, {"distance_Å": 0.7, "all_electrons_eV": 24.94, "VASP_eV": {"Li and O at 400 eV": 22.62, "Li_sv and O at 500 eV": -28.23, "Li_AE_GW and O_h_GW at 900 eV": 25.22}, "error_in_%": {"Li and O at 400 eV": -9.3, "Li_sv and O at 500 eV": -213.2, "Li_AE_GW and O_h_GW at 900 eV": 1.1}}, {"distance_Å": 0.8, "all_electrons_eV": 15.27, "VASP_eV": {"Li and O at 400 eV": 13.99, "Li_sv and O at 500 eV": -3.562, "Li_AE_GW and O_h_GW at 900 eV": 15.32}, "error_in_%": {"Li and O at 400 eV": -8.4, "Li_sv and O at 500 eV": -123.3, "Li_AE_GW and O_h_GW at 900 eV": 0.3}}, {"distance_Å": 0.9, "all_electrons_eV": 8.048, "VASP_eV": {"Li and O at 400 eV": 7.765, "Li_sv and O at 500 eV": 5.428, "Li_AE_GW and O_h_GW at 900 eV": 8.124}, "error_in_%": {"Li and O at 400 eV": -3.5, "Li_sv and O at 500 eV": -32.6, "Li_AE_GW and O_h_GW at 900 eV": 0.9}}, {"distance_Å": 1.0, "all_electrons_eV": 3.082, "VASP_eV": {"Li and O at 400 eV": 3.272, "Li_sv and O at 500 eV": 3.876, "Li_AE_GW and O_h_GW at 900 eV": 3.177}, "error_in_%": {"Li and O at 400 eV": 6.2, "Li_sv and O at 500 eV": 25.8, "Li_AE_GW and O_h_GW at 900 eV": 3.1}}, {"distance_Å": 1.1, "all_electrons_eV": -0.13, "VASP_eV": {"Li and O at 400 eV": 0.135, "Li_sv and O at 500 eV": 0.681, "Li_AE_GW and O_h_GW at 900 eV": -0.039}}, {"distance_Å": 1.2, "all_electrons_eV": -2.208, "VASP_eV": {"Li and O at 400 eV": -2.002, "Li_sv and O at 500 eV": -1.716, "Li_AE_GW and O_h_GW at 900 eV": -2.133}}, {"distance_Å": 1.3, "all_electrons_eV": -3.556, "VASP_eV": {"Li and O at 400 eV": -3.41, "Li_sv and O at 500 eV": -3.313, "Li_AE_GW and O_h_GW at 900 eV": -3.497}}, {"distance_Å": 1.4, "all_electrons_eV": -4.375, "VASP_eV": {"Li and O at 400 eV": -4.278, "Li_sv and O at 500 eV": -4.269, "Li_AE_GW and O_h_GW at 900 eV": -4.329}}, {"distance_Å": 1.5, "all_electrons_eV": -4.822, "VASP_eV": {"Li and O at 400 eV": -4.757, "Li_sv and O at 500 eV": -4.784, "Li_AE_GW and O_h_GW at 900 eV": -4.787}}]}, "run_times": ["a free atom's levels in PySCF, in r²SCAN and then Hartree–Fock, to choose its frozen core, 2 runs (1 atoms): 2 to 3 s each on 16 vCPUs (AMD EPYC).", "all-electron runs of a free atom in PySCF: a search of its configurations in r²SCAN, and then LDA, PBE0, ωB97M-V, Hartree–Fock, MP2 and CCSD(T), 2 runs (1 atoms): 5 to 7 s each on 16 vCPUs (AMD EPYC).", "all-electron runs of the pair at each distance in PySCF: a search of its configurations in r²SCAN, and then LDA, PBE0, ωB97M-V, Hartree–Fock, MP2 and CCSD(T) (2 atoms): 140 s on 16 vCPUs (AMD EPYC).", "a search of the pair's configurations, in all-electron Hartree–Fock in PySCF (2 atoms): 12 s on 16 vCPUs (AMD EPYC).", "all-electron r²SCAN single points without spin in PySCF, of the pair and its atoms (2 atoms): 12 s on 16 vCPUs (AMD EPYC)."]}